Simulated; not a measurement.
{"formula": "RhPtGa3", "space_group": "Immm", "property": "orbital make-up of the electronic states", "method": {"name": "r²SCAN, with Löwdin's projections of the states", "program": "our DFT code", "known_error": "In our tests on 61 crystals, our DFT code and VASP agreed within 0.05 eV on a centre and 1 point on a share nine times in ten, but another choice of orbitals often changes a share by 10 to 60% of itself, and typically moves a centre by 0.1 eV, or by 0.3 for an early metal's d and 0.7 for a metal's p."}, "notes": ["Our DFT code projects the states on free atoms' orbitals, made orthogonal by Löwdin's method, and our own script averages over energy, so counts and shares are approximate.", "A shell's centre is the mean energy of the middle 80% of its filled states, over all its element's atoms, and its marks are the means around their 10% and 90% points. Its count includes its share of the bonds, so a formally empty shell has one too.", "Energies are from the Fermi level, and states are counted down to −12 eV, or −17 for Ga 4s and Ga 4p. A shell may have gaps between its marks, so its centre is a mean and needn't be a level. Weight in a distant band can pull a mark far out, and the centre too.", "Densities of states are of both spins, and are converged to about 5%, except beside narrow peaks and in dips. Those at the Fermi level are averaged over about 0.1 eV, so beside a steep edge they take in its tail.", "The rest of the states lies in shells that aren't named, such as most elements' outer s, or in no orbital, as between the atoms. Most metals' empty p shells aren't projected on, so their neighbours' counts and shares take in part of that weight.", "These states are calculated without spin–orbit coupling, which would split Pt 5d."], "structure": {"cell": {"a": 3.79, "b": 7.129, "c": 11.598}, "sites": [["Rh", "4i", 0, 0, 0.2273], ["Pt", "4g", 0, 0.1934, 0], ["Ga", "4j", 0.5, 0, 0.3812], ["Ga", "8l", 0, 0.2899, 0.3538]], "relaxed_in": "r²SCAN", "starting_structure": "a calculated one from the Alexandria database"}, "values": {"filled_shells": {"Rh 4d": {"electrons_per_atom": 8.4, "centre_eV": -2.79, "lower_mark_eV": -5.1, "upper_mark_eV": -1.3}, "Pt 5d": {"electrons_per_atom": 8.9, "centre_eV": -3.75, "lower_mark_eV": -5.8, "upper_mark_eV": -2.0}, "Ga 4s": {"electrons_per_atom": 1.1, "centre_eV": -6.91, "lower_mark_eV": -9.9, "upper_mark_eV": -2.2}, "Ga 4p": {"electrons_per_atom": 2.0, "centre_eV": -4.16, "lower_mark_eV": -8.6, "upper_mark_eV": -0.8}}, "states_at_the_fermi_level_per_eV_per_atom": 0.3, "mean_states_per_eV_per_atom_in_ranges_from_the_fermi_level": {"−1.5 to 0 eV": 0.4, "−0.3 to 0 eV": 0.31, "0 to 0.3 eV": 0.29, "0 to 1.5 eV": 0.3}, "shares_at_the_fermi_level_percent": {"Ga 4p": 48, "Rh 4d": 22, "Ga 4s": 12, "Pt 5d": 11, "the rest": 7}, "states_at_the_fermi_level_per_eV_per_atom_of_its_element": {"Rh 4d": 0.33, "Pt 5d": 0.16, "Ga 4s": 0.06, "Ga 4p": 0.24}}, "ground_state": {"method": "r²SCAN", "program": "our DFT code", "energy_above_hull_meV_per_atom": 88, "magnetic_order": "none"}, "notes_on_the_results": {"notes": ["Within 1.5 eV of the Fermi level the density of states, per eV and atom and averaged over about 0.1 eV, is highest (0.63) at the lower end of that range. Within 1.5 eV of the Fermi level it is lowest (0.25) at +1.15 eV."]}, "run_times": {"this_property": ["Our DFT code, r²SCAN single point with density of states (10 atoms, 11×11×11 k-mesh, 20×20×20 k-mesh for the density of states): 58 s on 16 vCPUs (AMD EPYC)."]}}